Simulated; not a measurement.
{"formula": "CaAl2O4", "space_group": "P6_3", "property": "spin–orbit splittings at the band edges", "method": {"name": "r²SCAN with spin–orbit coupling", "program": "dft", "known_error": "In our tests on 11 semiconductors with no atom heavier than tellurium, r²SCAN's split-off energies were typically 5% under the measured ones (in Carrier and Wei, arXiv:cond-mat/0403409), while its gaps are usually too narrow, and its spin splittings have had only one test against measurement (Sakano et al., arXiv:1205.3005)."}, "notes": ["The bands, and so the gap, were made self-consistent with spin–orbit coupling, with no atom moved.", "The remaining notes are on the crystal's structure and ground state.", "A real form can lie above another if it is made at high pressure or temperature. DFT can also misrank two forms, as r²SCAN puts rutile above anatase, and hcp Co above bcc.", "The gap in r²SCAN is typically 20 to 30% too narrow, by our tests."], "caution": "The crystal's structure or ground state is in some doubt; see the notes after the results.", "structure": {"cell": {"a": 8.743, "c": 8.096}, "sites": [["Ca", "2a", 0, 0, 0], ["Ca", "2b", "1/3", "2/3", 0.0032], ["Ca", "2b", "1/3", "2/3", 0.5707], ["Al", "6c", 0.0207, 0.3393, 0.7051], ["Al", "6c", 0.0278, 0.3419, 0.3118], ["O", "6c", 0.0985, 0.5531, 0.7871], ["O", "6c", 0.111, 0.2244, 0.8034], ["O", "6c", 0.1214, 0.3836, 0.5093], ["O", "6c", 0.2081, 0.7908, 0.177]], "relaxed_in": "r²SCAN", "starting_structure": "a calculated one from the Materials Project"}, "values": {"r²SCAN_gap_without_the_coupling_eV": 4.97, "r²SCAN_gap_with_the_coupling_eV": 4.97, "valence_top_at": "Γ", "conduction_bottom_at": "Γ", "valence_spin_splitting_meV": 0, "valence_spin_splitting_coefficient_α_eV_Å": "under 0.05", "conduction_spin_splitting_meV": 0, "conduction_spin_splitting_coefficient_α_eV_Å": "under 0.05"}, "ground_state": {"method": "r²SCAN", "program": "dft", "energy_above_hull_meV_per_atom": 20, "magnetic_order": "none"}, "notes_on_the_results": {"notes": ["Without the coupling, neither edge is a threefold level that lies clear of the other bands, so no split-off energy is given.", "Spins at the valence edge: the band's two branches lie within 1 meV of each other. Near Γ they have no splitting that is linear in k, or one with a coefficient under 0.05 eV Å.", "Spins at the conduction edge: the band's two branches lie within 1 meV of each other. Near Γ they have no splitting that is linear in k, or one with a coefficient under 0.05 eV Å.", "The remaining notes are on the crystal's structure and ground state.", "The crystal lies 20 meV per atom above another structure of this formula, one from the Materials Project in space group P2_1/m."]}, "run_times": {"this_property": ["r²SCAN+SOC single point with band energies (42 atoms, 3×3×3 k-mesh, with a search for the band edges): 9.5 min on 16 vCPUs (AMD EPYC)."]}}